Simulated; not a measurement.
{"material": "amorphous SiO₂/largely crystalline HfO₂ with an oxide layer of 75% Sr and 25% Mg", "family": "dipole layers between amorphous silica and largely crystalline hafnia", "design": {"dopant": "Mg", "codopant": "Sr", "share": 75}, "added_cations_1e14_per_cm2": {"Mg": 1.81, "Sr": 5.44}, "method": "Learned potentials made this structure. NEP89 quenched the two films, and PET-MAD relaxed them, and then, with every mass set to 25 u, melted the middle of the stack at 5000 K, held it at 3200 K for 4.5 ps, cooled it to 1400 K in 9 ps and then to 100 K, and relaxed it. r²SCAN at 500 eV (PAW, Γ point, dipole correction) then relaxed it for up to 12 steps, towards 0.12 eV/Å. Atoms tagged 0 stayed where the potentials put them, and those tagged 2 moved as one body. The undoped stacks' and crystalline oxides' values were calculated beforehand in the DFT code, with the same PAW files. A threshold shift is the vacuum step of a blank, which is the same stack with a layer of HfO₂, less this stack's.", "check_against_measurements": "This method missed its check: for six elements, differences between mean shifts were 0.32 V off, where 0.25 was allowed and predicting no change gives 0.44. That supports a large change's direction, and not its size. The other quantities are unchecked. Measured with Sr alone, in other stacks: the most negative of five caps of unknown dose (Kirsch et al., Applied Physics Letters, 2008), whose shifts were 0.25 to 0.6 V in size (Sivasubramani et al., VLSI Symposium 2007).", "limits": "There is no silicon channel, gate metal or fixed charge, and the layer was put at the interface by hand. The potentials have no explicit long-range electrostatics. PET-MAD's energies favour large dipoles more than r²SCAN's do, so it probably exaggerates differences between layers. The slab's free faces can set its gap. The melt's height is fixed by an assumed volume for each oxide, which the added thickness mostly repeats.", "note": "This is one small glass. Its step scatters from glass to glass by 0.6 to 1.2 V, depending on the layer, so only the mean of many is a prediction. A state's shares are as the DFT code divides it among the atoms, and another division would give other shares.", "zero_of_the_shifts": "The blank only adds HfO₂ to HfO₂, which should shift nothing, yet its vacuum step lies 0.26 ± 0.05 V from that of the stack with no layer, for an unknown cause. So the zero of these shifts is unsure by about that much, and those from the blank were mostly more negative than the measured ones.", "threshold_shift_of_all_cells_V": {"mean": -1.016, "standard_error": 0.078, "cells": 127, "mean_from_the_stack_with_no_layer": -0.744}, "r2SCAN": {"vacuum_step_hafnia_less_silica_eV": 0.668, "slab_gap_eV": 3.217, "highest_filled_state_shares": {"O": 0.93, "Si": 0.01, "Hf": 0.0, "Sr": 0.05, "Mg": 0.02}, "lowest_empty_state_shares": {"O": 0.62, "Si": 0.13, "Hf": 0.01, "Sr": 0.13, "Mg": 0.11}, "threshold_shift_V": -2.498, "largest_force_left_eV_per_angstrom": 0.398, "dopants": {"Mg": {"effective_coordination_number": 3.42, "oxygen_bond_angstrom": 1.929, "share_of_its_oxygens_on_Si": 0.29, "share_of_its_oxygens_on_Hf": 0.57}, "Sr": {"effective_coordination_number": 5.07, "oxygen_bond_angstrom": 2.497, "share_of_its_oxygens_on_Si": 0.56, "share_of_its_oxygens_on_Hf": 0.56}}, "Si_O_Si_bridges": 43, "oxygens_on_one_Si": 10, "O_O_bonds": 0}, "structure_from_the_learned_potentials": {"cell_angstrom": [10.5, 10.5, 29.0], "elements": "O O Si O O Si O O O O Si Si O Si O O Si Si Si O Si O O O Si Si O O O O Si Si O O O O Si O O O O O Si O Si Si O Si O O O O Si O O O O O O O O Si O Si Si Si O O Si O O O O O Hf O O O O O O Hf Hf Hf Hf O Hf Hf O O O O O O O Hf O Hf O O O O O O Hf O Hf Hf O O Hf O Hf O O O O O Hf Hf Hf O O Hf O O O Hf O O O Hf Hf O O Hf O O O O Hf Hf O O Sr Sr O O Mg Mg O O O O Sr Sr Sr Sr O O", "tags": "1001110011011110011100101001010001101000000101000011000101100111111101012112212121111221111122222121122112221122212211111111222211122122121122221111111111111111", "positions_angstrom": [[0.806, 7.899, 10.686], [4.109, 6.675, 7.578], [1.584, 4.051, 8.101], [9.586, 1.89, 14.376], [9.378, 9.819, 12.285], [2.209, 2.031, 11.788], [2.352, 7.379, 5.824], [8.678, 5.124, 7.718], [2.777, 1.88, 10.255], [9.002, 3.644, 9.817], [1.629, 8.667, 6.545], [10.485, 5.726, 14.241], [0.587, 6.912, 13.142], [0.997, 9.067, 9.55], [4.867, 9.728, 13.305], [1.655, 8.47, 8.171], [7.398, 9.168, 8.634], [1.674, 7.421, 12.002], [8.994, 10.34, 10.808], [4.372, 4.577, 10.716], [3.836, 0.393, 6.403], [2.869, 3.189, 7.633], [6.026, 6.31, 16.255], [0.127, 3.354, 7.937], [7.385, 7.245, 16.242], [7.943, 5.652, 6.354], [7.91, 9.407, 5.534], [10.184, 10.038, 9.697], [6.96, 10.434, 7.714], [2.572, 6.144, 11.626], [5.672, 6.67, 7.997], [6.789, 10.482, 6.093], [5.194, 10.15, 5.852], [2.193, 10.056, 9.882], [8.918, 5.684, 14.023], [5.534, 3.272, 6.759], [10.142, 2.894, 13.254], [0.074, 8.82, 6.057], [6.182, 8.06, 8.693], [6.534, 6.389, 6.666], [7.602, 4.289, 5.481], [2.514, 9.981, 6.151], [3.943, 3.288, 6.403], [4.424, 10.382, 10.722], [9.007, 8.393, 6.26], [3.774, 9.972, 12.201], [3.984, 0.674, 8.008], [2.973, 6.073, 6.572], [8.116, 2.613, 7.384], [3.692, 1.853, 5.649], [0.633, 1.913, 12.29], [1.837, 4.424, 9.704], [9.042, 3.619, 8.232], [3.614, 4.779, 5.749], [7.008, 1.477, 5.448], [6.399, 6.152, 11.605], [8.846, 6.849, 5.707], [2.572, 3.56, 12.153], [6.687, 3.561, 10.872], [8.65, 8.45, 7.858], [5.913, 5.393, 8.965], [3.431, 0.524, 9.567], [7.766, 9.429, 10.191], [8.175, 2.951, 10.996], [2.817, 4.685, 10.968], [5.919, 5.016, 10.579], [0.554, 5.905, 15.74], [5.495, 2.477, 16.014], [7.038, 2.917, 6.218], [8.377, 1.347, 10.823], [1.665, 5.462, 7.323], [2.692, 8.677, 12.32], [0.505, 6.009, 23.545], [9.282, 9.551, 19.955], [2.628, 4.293, 19.373], [8.145, 7.75, 21.536], [5.424, 0.755, 21.732], [3.966, 4.284, 17.81], [8.189, 2.498, 23.491], [4.087, 0.752, 17.901], [0.499, 2.509, 23.55], [5.368, 9.552, 18.181], [2.629, 7.919, 19.326], [10.364, 5.839, 17.756], [5.316, 5.835, 18.256], [0.498, 9.511, 23.552], [6.897, 4.249, 23.118], [8.255, 7.862, 19.37], [7.256, 8.359, 17.468], [6.538, 4.186, 17.918], [1.494, 9.598, 19.509], [6.863, 6.169, 19.455], [8.145, 4.247, 21.533], [8.189, 9.495, 23.497], [5.424, 4.254, 21.728], [1.647, 7.76, 23.122], [0.174, 0.757, 21.734], [2.678, 0.79, 19.399], [2.895, 7.766, 21.536], [6.627, 0.69, 17.813], [0.517, 4.17, 13.819], [8.145, 0.746, 21.538], [5.424, 7.758, 21.73], [9.327, 2.492, 19.91], [5.395, 2.432, 18.073], [0.172, 7.759, 21.736], [4.309, 2.505, 22.017], [6.895, 7.75, 23.121], [4.983, 9.297, 16.18], [6.836, 2.435, 19.616], [1.645, 0.759, 23.126], [8.194, 5.994, 23.491], [9.56, 2.504, 22.02], [6.811, 9.409, 19.653], [5.748, 2.503, 23.545], [2.94, 9.511, 23.496], [4.045, 2.557, 19.798], [1.509, 2.516, 19.746], [7.939, 4.223, 19.418], [0.413, 9.618, 17.51], [0.097, 2.429, 18.308], [2.064, 8.493, 17.316], [3.448, 6.563, 14.966], [7.966, 0.665, 19.445], [2.896, 4.257, 21.532], [2.945, 6.01, 23.486], [2.943, 2.512, 23.494], [9.562, 6.003, 22.019], [9.225, 3.97, 17.786], [1.24, 4.079, 17.724], [4.038, 9.558, 19.844], [9.558, 9.506, 22.023], [6.894, 0.75, 23.123], [8.532, 6.214, 16.741], [5.752, 6.003, 23.542], [4.312, 6.006, 22.014], [9.328, 0.748, 17.866], [0.174, 4.254, 21.734], [4.024, 5.862, 19.906], [9.941, 7.884, 18.088], [1.65, 4.257, 23.12], [4.308, 9.507, 22.021], [5.747, 9.502, 23.549], [2.895, 0.764, 21.539], [2.695, 4.558, 15.659], [7.855, 10.367, 15.889], [1.429, 0.987, 17.65], [2.896, 0.836, 12.688], [3.576, 7.9, 16.292], [10.283, 0.108, 13.854], [1.58, 6.179, 19.037], [7.497, 8.027, 14.819], [8.888, 3.42, 12.369], [9.354, 5.893, 19.735], [4.052, 0.698, 15.345], [5.207, 7.326, 13.756], [8.399, 7.392, 12.476], [7.591, 4.11, 15.744], [4.359, 7.648, 18.124], [10.338, 9.798, 15.597]]}, "structure_after_r2SCAN": {"cell_angstrom": [10.5, 10.5, 29.0], "elements": "O O Si O O Si O O O O Si Si O Si O O Si Si Si O Si O O O Si Si O O O O Si Si O O O O Si O O O O O Si O Si Si O Si O O O O Si O O O O O O O O Si O Si Si Si O O Si O O O O O Hf O O O O O O Hf Hf Hf Hf O Hf Hf O O O O O O O Hf O Hf O O O O O O Hf O Hf Hf O O Hf O Hf O O O O O Hf Hf Hf O O Hf O O O Hf O O O Hf Hf O O Hf O O O O Hf Hf O O Sr Sr O O Mg Mg O O O O Sr Sr Sr Sr O O", "tags": "1001110011011110011100101001010001101000000101000011000101100111111101012112212121111221111122222121122112221122212211111111222211122122121122221111111111111111", "positions_angstrom": [[0.802, 8.114, 10.593], [4.109, 6.675, 7.578], [1.584, 4.051, 8.101], [10.43, 1.884, 14.11], [9.363, 10.026, 12.16], [2.27, 2.121, 11.563], [2.352, 7.379, 5.824], [8.678, 5.124, 7.718], [3.106, 2.012, 10.177], [8.934, 3.676, 9.821], [1.629, 8.667, 6.545], [10.292, 5.768, 13.827], [0.378, 7.08, 12.91], [0.914, 9.237, 9.436], [4.888, 9.885, 13.038], [1.655, 8.47, 8.171], [7.398, 9.168, 8.634], [1.581, 7.51, 11.905], [8.918, 10.426, 10.683], [4.308, 4.722, 10.655], [3.836, 0.393, 6.403], [2.869, 3.189, 7.633], [5.79, 6.234, 15.674], [0.127, 3.354, 7.937], [7.149, 7.168, 15.747], [7.943, 5.652, 6.354], [7.91, 9.407, 5.534], [10.023, 10.096, 9.507], [6.96, 10.434, 7.714], [2.415, 6.208, 11.5], [5.672, 6.67, 7.997], [6.789, 10.482, 6.093], [5.194, 10.15, 5.852], [1.909, 10.465, 9.623], [8.745, 5.662, 13.537], [5.534, 3.272, 6.759], [10.329, 2.885, 12.868], [0.074, 8.82, 6.057], [6.182, 8.06, 8.693], [6.534, 6.389, 6.666], [7.602, 4.289, 5.481], [2.514, 9.981, 6.151], [3.943, 3.288, 6.403], [4.224, 10.156, 10.51], [9.007, 8.393, 6.26], [3.691, 9.984, 12.048], [3.984, 0.674, 8.008], [2.973, 6.073, 6.572], [8.116, 2.613, 7.384], [3.692, 1.853, 5.649], [0.645, 2.195, 11.575], [1.802, 4.381, 9.704], [9.042, 3.619, 8.232], [3.614, 4.779, 5.749], [7.008, 1.477, 5.448], [6.332, 6.222, 11.544], [8.846, 6.849, 5.707], [2.698, 3.577, 12.146], [6.605, 3.6, 10.895], [8.65, 8.45, 7.858], [5.913, 5.393, 8.965], [3.377, 0.576, 9.485], [7.722, 9.383, 10.198], [8.062, 2.917, 10.941], [2.771, 4.742, 10.959], [5.87, 5.056, 10.572], [0.34, 5.842, 15.324], [5.273, 2.419, 15.482], [7.038, 2.917, 6.218], [8.151, 1.346, 10.528], [1.665, 5.462, 7.323], [2.633, 8.713, 12.291], [0.261, 5.922, 22.971], [9.066, 9.52, 19.263], [2.374, 4.187, 18.821], [7.901, 7.663, 20.962], [5.181, 0.668, 21.158], [3.71, 4.196, 17.234], [7.945, 2.411, 22.917], [3.805, 0.69, 17.37], [0.256, 2.422, 22.976], [5.063, 9.454, 17.65], [2.34, 7.816, 18.805], [10.111, 5.715, 17.276], [5.029, 5.754, 17.685], [0.254, 9.425, 22.978], [6.653, 4.163, 22.544], [7.933, 7.746, 18.84], [6.961, 8.285, 16.945], [6.274, 4.117, 17.369], [1.224, 9.503, 19.111], [6.585, 6.105, 18.875], [7.901, 4.16, 20.959], [7.945, 9.408, 22.923], [5.18, 4.168, 21.154], [1.403, 7.673, 22.549], [-0.07, 0.67, 21.16], [2.394, 0.699, 18.864], [2.651, 7.679, 20.962], [6.312, 0.59, 17.273], [0.461, 4.36, 13.204], [7.901, 0.66, 20.964], [5.18, 7.671, 21.156], [9.06, 2.425, 19.339], [5.137, 2.37, 17.551], [-0.072, 7.672, 21.162], [4.065, 2.418, 21.443], [6.652, 7.663, 22.547], [4.607, 9.187, 15.662], [6.557, 2.361, 19.066], [1.401, 0.673, 22.552], [7.95, 5.907, 22.917], [9.316, 2.417, 21.446], [6.54, 9.327, 19.124], [5.504, 2.416, 22.971], [2.696, 9.424, 22.922], [3.786, 2.482, 19.233], [1.243, 2.429, 19.202], [7.684, 4.137, 18.859], [-0.054, 9.526, 17.308], [-0.162, 2.351, 17.745], [1.656, 8.424, 16.906], [3.086, 6.548, 14.46], [7.669, 0.602, 18.881], [2.652, 4.171, 20.958], [2.702, 5.923, 22.912], [2.699, 2.426, 22.92], [9.318, 5.917, 21.445], [8.954, 3.883, 17.212], [1.001, 3.97, 17.174], [3.769, 9.462, 19.277], [9.314, 9.42, 21.449], [6.65, 0.663, 22.549], [8.281, 6.138, 16.222], [5.508, 5.916, 22.968], [4.068, 5.92, 21.44], [8.984, 0.759, 17.288], [-0.07, 4.168, 21.16], [3.785, 5.753, 19.336], [9.643, 7.688, 17.672], [1.406, 4.17, 22.547], [4.064, 9.42, 21.447], [5.503, 9.416, 22.975], [2.651, 0.677, 20.965], [2.454, 4.468, 15.099], [7.474, 10.266, 15.342], [1.111, 0.828, 17.184], [2.729, 0.821, 12.465], [3.106, 7.868, 15.808], [10.337, -0.036, 13.802], [1.312, 6.051, 18.553], [7.265, 7.997, 14.355], [8.756, 3.052, 12.4], [9.07, 5.749, 19.213], [3.75, 0.715, 14.954], [4.985, 7.388, 13.488], [8.267, 7.556, 12.225], [7.274, 4.115, 15.175], [4.038, 7.543, 17.558], [9.855, 9.562, 15.358]]}, "run_times": ["melt and quench of 2 cells with the learned potential PET-MAD, 64 runs (160 atoms): 2,063 to 6,401 s each on 4 vCPUs (AMD EPYC, Intel Xeon).", "r²SCAN relaxation, 127 runs (160 atoms): 87 to 799 s each on 16 vCPUs (AMD EPYC, Intel Xeon).", "HSE06 single point, 4 runs (160 atoms): 402 to 529 s each on 16 vCPUs (AMD EPYC)."]}